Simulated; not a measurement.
{"film": "amorphous In₂O₃", "defect": "one added H", "method": "Plane-wave PAW DFT in VASP 6.6.1, with the potentials In_d, Ga_d_GW, Zn, O and H, at 450 eV, in a periodic amorphous cell of about 72 metal atoms, made self-consistent at the one k-point (¼, ¼, ¼). Each run begins with a rough one in PBEsol, which in a charged cell gives a BRMIX warning, as it starts from neutral atoms. Every run is a single point at a structure that r²SCAN relaxed in our DFT code, in a cell that a learned potential had quenched. A defect's structure is a minimum from a search about one site. It needn't be the lowest there, nor its charge the stable one. The cell has one defect for about 100 O, and a uniform background cancels any charge. Its O are matched to the perfect film's by the least movement, which also names any vacant site, and a distance from the defect is from the nearest of that site and its H. r²SCAN and LAK are meta-GGAs, and HSE06 is a screened hybrid. A quadrupole coupling, as NMR sees it, is C_Q = eQV_zz/h, where V_zz is the largest principal value in size of the electric field gradient at the nucleus, with the atoms at rest and no spin. η is that tensor's asymmetry, from 0 to 1, and near 1 the sign of C_Q means little. Q is 2.85783 for ²H, −25.58 for ¹⁷O, 772 for ¹¹⁵In, 107 for ⁷¹Ga and 122 for ⁶⁷Zn, in mb (Pyykkö, Mol. Phys. 116, 1328, 2018), the last good to 8%. The cores are frozen, so their polarisation is left out. The atoms described are any H, any hydroxyl's O, the nearest metal to any H on metal and, where electrons are trapped, the nearby metal or pair of metals whose spheres gain most s electrons in r²SCAN. Beside an H, those must also match the metals that hold the electrons in our DFT code. If that leaves no O or no metal, the most changed one is added, which is that within 4 Å whose 1s level the defect moves most, up or down. In, Ga and Zn count as bonded to O within 2.65, 2.35 and 2.5 Å, and to H within 2.45, 2.2 and 2.25, and H to O within 1.3.", "film's_making": "The film is modelled by 7 cubic, periodic and stoichiometric cells of 180 atoms, with no surface and no hydrogen of their own. A learned potential cooled each from a melt, at 30 K/ps from 1,900 to 700 K, at no pressure. Most compositions were cooled more slowly, but those like this one then tend to crystallise. 5 more of this film's cells were dropped for beginning to crystallise. r²SCAN relaxed the cells to zero pressure, though a cube keeps a shear stress of about 1 GPa, and aged them: it put a vacancy (neutral, and +2) or a proton at each O, or a hydride beside each metal atom, relaxed, undid that and relaxed again, and kept any form that was over 0.04 eV lower with no O–O or metal–metal bond. A wider search can still find lower ones. A sputtered or ALD film isn't made so, and its structure may differ.", "known_errors": "Against PySCF's r²SCAN with all electrons in 11 small molecules, the gradients at In, Ga and Zn were on average 10 to 12% too small with the usual potentials, and 2 to 4% with semicore ones, which free the next s and p shells. With either they were about 4% too small at O, and 3% too large at H. In four cells of amorphous InGaZnO₄, semicore potentials raised In's by 10%, Ga's by 9% and Zn's by 4%. No value here is corrected for that. In five defects' cells with the usual potentials, a cutoff of 600 eV or four k-points moved an element's in r²SCAN by under 1% on average. No larger cell was tried, and no second code has repeated a film.", "lab_check": "Against seven measured couplings of Zn, Ga and O in crystalline oxides and hydroxides, r²SCAN's median miss was 20%, which misses our bar of 15%, LAK's 20% and HSE06's 18%. r²SCAN's were 20 to 26% too small at three Ga, 43% at the one Zn, and up to 17% too large at three O. With semicore potentials, which we tried afterwards, its median miss was 18%. We found none at In or H, or in a film.", "series": "Quadrupole couplings: added H atoms in amorphous In₂O₃", "cell": {"name": "cell 4, site 148", "atoms_with_no_defect": "In72 O108", "side_Å": 13.44, "film's_density_g/cm³": 6.77}, "charge": "+1", "hydrogen_is": "a hydroxyl", "atoms_within_4_Å_of_the_defect_or_described_below,_by_their_numbers_in_this_cell,_xyz_in_Å": "H 180: 0.00 0.00 0.00; O 151: -0.39 0.73 0.51; O 72: 1.13 -1.72 1.23; O 156: 2.46 0.43 -0.54; In 9: -1.89 -0.22 1.79; In 23: -0.73 2.34 -0.92; In 65: 1.94 1.71 0.99; In 38: 2.24 -1.63 -0.46; O 176: 0.98 -1.71 -2.04; O 148: -0.28 1.17 -2.61; O 142: -2.49 -0.96 -2.11; O 113: 1.10 3.23 -0.28; O 150: -0.65 0.17 3.42; In 13: -0.95 -2.57 -2.23; In 36: 1.14 -0.09 -3.42; O 86: -2.74 1.92 -1.38; O 128: -1.64 -2.26 2.42; O 90: -3.62 -0.64 0.70; O 137: 2.43 0.58 2.82; In 12: 0.12 -3.52 1.38", "nuclei": [{"nucleus": "²H of atom 180", "is": "a hydroxyl's H", "neighbours_(and_how_many_O_each_metal_has)": "nearest O at 0.970 and 2.40 Å; its O has In at 2.18 Å (6 O), In at 2.18 Å (5 O), In at 2.57 Å (6 O)", "C_Q_MHz": {"r²SCAN": 0.292, "LAK": 0.293, "HSE06": 0.294}, "η": {"r²SCAN": 0.05, "LAK": 0.05, "HSE06": 0.05}}, {"nucleus": "¹⁷O of atom 151", "is": "a hydroxyl's O", "neighbours_(and_how_many_O_each_metal_has)": "In at 2.18 Å (6 O), In at 2.18 Å (5 O), In at 2.57 Å (6 O); H at 0.970 Å", "from_the_defect_Å": 0.97, "in_the_perfect_film": "In at 2.06 Å (6 O), In at 2.07 Å (5 O), In at 2.23 Å (6 O)", "moved_from_there_Å": 0.25, "in_the_perfect_film_in_r²SCAN": {"C_Q_MHz": 5.57, "η": 0.59}, "C_Q_MHz": {"r²SCAN": -5.94, "LAK": -6.25, "HSE06": -5.89}, "η": {"r²SCAN": 0.74, "LAK": 0.65, "HSE06": 0.8}}, {"nucleus": "¹¹⁵In of atom 65", "is": "the most changed metal within 4 Å", "neighbours": "O at 2.06, 2.11, 2.15, 2.21, 2.21 and 2.57 Å; nearest metal In at 3.20 Å", "from_the_defect_Å": 2.77, "in_the_perfect_film": "O at 2.08, 2.17, 2.18, 2.23, 2.23 and 2.26 Å; nearest metal In at 3.15 Å", "moved_from_there_Å": 0.17, "in_the_perfect_film_in_r²SCAN": {"C_Q_MHz": -107, "η": 0.71}, "C_Q_MHz": {"r²SCAN": 192, "LAK": 190, "HSE06": 203}, "η": {"r²SCAN": 0.96, "LAK": 0.97, "HSE06": 0.97}}], "other_atoms_within_4_Å": {"columns": "the atom (and its neighbours), its distance from the defect in Å, C_Q in MHz in the perfect film in r²SCAN, the same here in r²SCAN, LAK and HSE06, and η here in r²SCAN", "rows": ["O 72 (In3) 2.40 4.07 3.39 3.08 3.60 0.11", "O 156 (In3) 2.56 4.45 4.56 4.24 4.81 0.73", "In 9 (5 O) 2.61 269 -262 -261 -276 0.97", "In 23 (6 O) 2.62 226 129 126 134 0.95", "In 38 (4 O) 2.81 101 187 185 198 0.67", "O 176 (In3) 2.84 3.66 4.03 3.65 4.31 0.32", "O 148 (In4) 2.87 1.89 -2.05 -1.81 -2.22 0.77", "O 142 (In4) 3.40 -2.35 -2.29 -2.28 -2.36 0.36", "O 113 (In4) 3.42 -1.98 -1.97 -1.86 -2.08 0.32", "O 150 (In3) 3.48 4.34 4.91 4.55 5.21 0.76", "In 13 (6 O) 3.53 155 145 143 154 0.38", "In 36 (6 O) 3.60 -173 -156 -155 -162 0.93", "O 86 (In4) 3.62 2.05 2.20 2.11 2.26 0.44", "O 128 (In4) 3.69 3.42 3.32 3.20 3.44 0.80", "O 90 (In4) 3.74 -3.15 -3.00 -2.75 -3.16 0.52", "O 137 (In4) 3.77 2.55 2.34 2.16 2.50 0.53", "In 12 (6 O, was 5 O) 3.78 -325 -326 -324 -343 0.70"]}, "run_times": ["r²SCAN ground state, with core levels and field gradients, in VASP, 2 runs (180 to 181 atoms): 721 to 888 s each on 16 vCPUs (AMD EPYC, Intel Xeon).", "LAK ground state, with core levels and field gradients, in VASP (181 atoms): 839 s on 16 vCPUs (AMD EPYC).", "HSE06 ground state, with core levels and field gradients, in VASP (181 atoms): 3,170 s on 16 vCPUs (AMD EPYC)."]}